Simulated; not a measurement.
{"formula": "BiSI", "space_group": "Pnma", "property": "the gap and the moments in a hybrid functional", "method": {"name": "a hybrid functional, starting from the crystal as relaxed in r²SCAN+rVV10", "program": "dft", "settings": {"hybrid": "r2SCANh"}, "run_in": "r²SCANh", "as_run": ["The DFT code calculated the crystal as relaxed in r²SCAN+rVV10, with no atom moved, in r²SCANh, which has 10% exact exchange at every range, with the rest of exchange and correlation from r²SCAN."], "in_general": "Bands and any moments are made self-consistent in the hybrid from the ground state's magnetic order, with atoms held and without spin–orbit coupling. The less a crystal screens, the more exact exchange it needs. In our tests against 125 nonmagnetic solids' measured gaps, HSE06 was mostly nearer where PBE0 gave under 5 eV, which averaged 0.5 too wide. PBE0 was nearer above. Beyond 6.5 eV both fell short. The DFT code gives the levels and the moments, and our own scripts find the band edges among them.", "caveats": ["Spin–orbit coupling, which is left out, may narrow this gap. In our tests on 266 insulators with bismuth, pooled over methods from PBE and r²SCAN to hybrids and G₀W₀, it took 0.45 eV off the gap in the median, and up to 1.7."]}, "notes": ["The DFT code calculated the crystal as relaxed in r²SCAN+rVV10, with no atom moved, in r²SCANh, which has 10% exact exchange at every range, with the rest of exchange and correlation from r²SCAN."], "values": {"band_gap_by_r²SCANh_in_eV": 2.58}, "structure": {"cell": {"a": 8.578, "b": 4.174, "c": 10.357}, "sites": [["Bi", "4c", 0.1298, 0.25, 0.1232], ["S", "4c", 0.3409, 0.25, 0.4521], ["I", "4c", 0.5094, 0.25, 0.8287]], "relaxed_in": "r²SCAN+rVV10", "starting_structure": "a measured one from the Crystallography Open Database"}, "notes_on_the_results": {"notes": ["Band gap (r²SCANh): 2.58 eV, indirect, from a point near k = (0, 0, 0.41) to a point near k = (0.25, 0, 0.42). At their nearest, the two edges' k-points lie 0.18 Å⁻¹ apart. The least direct gap is 2.60 eV, at a point near k = (0.21, 0, 0.4). Spin–orbit coupling, which is left out, may narrow this gap. In our tests on 266 insulators with bismuth, pooled over methods from PBE and r²SCAN to hybrids and G₀W₀, it took 0.45 eV off the gap in the median, and up to 1.7. r²SCAN+rVV10's own gap is 2.07 eV, and its least direct gap is 2.09 eV. Here k is in the reciprocal axes of the conventional cell."]}, "run_times": {"this_calculation": ["r²SCANh single point with band energies (12 atoms, 32 k-points, bands at 6 k-points): 49 s on 16 vCPUs (AMD EPYC)."]}}